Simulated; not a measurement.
{"material": "amorphous Sb₅₀Ga₁₃Ge₇S₃₀", "nominal_atomic_percent": {"Ga": 13.0, "Ge": 7.0, "S": 30.0, "Sb": 50.0}, "how_its_cells_were_made": "A learned potential (a NEP) cooled 6 melts of about 100 atoms (starting temperature 1200 K) at 0.7 K/ps, under 0.3 GPa, and another, PET-MAD, annealed them. VASP, in r²SCAN+rVV10 without spin, then relaxed each glass's atoms and volume at 0 K. The melts were cooled under a load, which was chosen to bring six trial glasses near their measured densities. So fast a quench leaves more disorder than a real glass has, and the composition may really crystallise or unmix.", "caution": "Some of these results are doubtful; see the notes after them.", "cell": "Number 6 of 6. One cell's values scatter about the glass's.", "atoms_in_the_cell": {"Ga": 13, "Ge": 7, "S": 31, "Sb": 51}, "structure": {"method": "A learned potential's quench, last relaxed in r²SCAN+rVV10 by our DFT code.", "cubic_cell_side_angstrom": 14.203, "positions_angstrom": {"Ga": [[1.64, 7.05, 0.27], [13.95, 3.86, 1.78], [8.69, 3.59, 12.68], [2.26, 4.7, 11.99], [9.0, 11.8, 14.08], [5.25, 3.83, 12.46], [6.66, 3.57, 1.47], [7.27, 1.95, 10.11], [11.69, 13.14, 0.35], [10.4, 4.95, 1.38], [3.51, 4.9, 1.37], [13.58, 10.14, 13.77], [9.94, 0.46, 11.82]], "Ge": [[7.56, 1.81, 6.44], [9.14, 6.8, 8.62], [9.11, 1.06, 1.58], [12.08, 2.5, 13.44], [10.55, 8.67, 1.15], [4.34, 1.19, 2.54], [9.57, 8.63, 7.08]], "S": [[1.02, 3.32, 10.7], [8.61, 1.44, 13.38], [6.96, 12.67, 13.74], [3.38, 13.94, 0.98], [8.56, 0.06, 10.1], [6.07, 1.88, 8.15], [13.34, 10.19, 11.5], [3.31, 3.52, 13.74], [12.24, 5.04, 2.6], [4.28, 5.4, 11.0], [8.84, 3.46, 2.25], [4.0, 7.05, 0.63], [6.95, 4.81, 13.68], [9.0, 9.57, 13.94], [10.07, 12.45, 1.76], [6.04, 1.49, 1.01], [5.67, 1.8, 11.69], [5.02, 4.31, 2.9], [1.4, 5.58, 2.05], [0.91, 6.41, 12.47], [1.58, 9.32, 14.19], [9.24, 6.85, 1.26], [11.96, 1.49, 11.5], [8.63, 3.75, 10.45], [12.52, 8.22, 0.17], [14.11, 3.15, 13.84], [13.67, 12.15, 0.6], [10.78, 4.41, 13.34], [0.58, 2.18, 3.05], [11.59, 1.21, 1.03], [10.63, 12.6, 12.56]], "Sb": [[3.19, 2.1, 5.89], [13.62, 1.27, 6.99], [0.82, 4.55, 8.6], [3.38, 11.7, 12.38], [11.42, 2.86, 8.26], [9.79, 0.55, 7.41], [2.25, 9.03, 11.68], [6.58, 7.08, 3.46], [3.32, 10.6, 8.63], [8.41, 7.4, 11.12], [7.99, 12.28, 7.43], [11.18, 9.79, 3.49], [14.17, 9.1, 3.55], [5.29, 13.19, 6.82], [11.94, 11.74, 6.13], [0.33, 11.84, 10.07], [1.71, 7.3, 8.78], [4.12, 10.82, 5.72], [0.42, 10.66, 5.86], [8.72, 12.61, 4.68], [5.6, 8.88, 9.28], [4.92, 7.82, 11.9], [1.18, 13.74, 12.0], [7.21, 9.62, 6.33], [11.0, 3.82, 5.63], [12.92, 13.97, 4.65], [2.79, 6.54, 6.18], [5.71, 10.6, 13.72], [13.49, 6.95, 5.34], [5.09, 10.76, 2.38], [2.47, 11.91, 1.93], [8.15, 4.26, 5.49], [0.64, 3.26, 5.24], [7.1, 5.26, 7.92], [6.41, 0.22, 4.52], [4.77, 12.68, 10.05], [7.76, 10.2, 10.73], [2.13, 12.72, 4.73], [3.91, 8.24, 2.95], [11.22, 8.04, 11.19], [3.56, 4.22, 7.74], [7.95, 9.71, 3.56], [11.74, 6.07, 9.08], [10.59, 7.36, 4.9], [13.32, 8.27, 7.89], [2.04, 0.06, 7.59], [11.91, 12.62, 8.89], [3.04, 0.84, 10.17], [10.36, 10.13, 9.25], [10.39, 1.05, 4.55], [5.71, 7.1, 6.16]]}}, "density": {"method": "The volume that VASP's r²SCAN+rVV10 gave after the learned potential's quench.", "known_error": "It was about 4% under the measured density in 32 chalcogenide glasses and films.", "g_per_cm3": 4.99}, "thermal_conductivity": {"method": "Calculated by the harmonic theory of Allen and Feldman, in r²SCAN+rVV10 without spin, by our plane-wave PAW DFT code. That relaxed the cell's atoms again at its volume, to 0.003 eV/Å, and found its force constants by perturbation theory, at 420 eV and Γ. They were interpolated to 4×4×4 wavevectors. The long-ranged forces of the Born charges are left out in this cell, where the filled and empty levels at that k-point, which may be a defect's, lie within 0.5 eV, and the levels there are smeared by 0.05 eV. A mode's diffusivity sums its couplings to the others by the heat flux, and we gave that sum's delta function a Gaussian's standard deviation of 0.43 meV, which is four spacings of the lower half of the modes. The modes have Bose–Einstein statistics, and the structure is frozen at every temperature. Anharmonicity, the long free paths of sound waves, any electrons' heat and a film's interfaces are left out.", "known_error": "It usually reads low, and it failed its check on changes. For about 35 chalcogenide glasses and films at room temperature, it gave a median of about 0.75 of the measured value, and 0.6 to 1.15 for eight in ten. Most bulk selenides read about 0.7, as did Ge₂Sb₂Te₅, the best-measured film, while one laboratory's films and two Te-rich glasses mostly read high. It followed the changes among bulk Ge–Ga–Se glasses, but among like tellurides it did worse than assuming none. Other temperatures are unchecked, and many such glasses soften or crystallise below 600 K.", "at_300_k_w_per_m_k": 0.169, "along_x_y_and_z_at_300_k_w_per_m_k": [0.189, 0.183, 0.135], "by_temperature_w_per_m_k": {"100 K": 0.149, "150 K": 0.16, "200 K": 0.165, "250 K": 0.168, "300 K": 0.169, "400 K": 0.171, "500 K": 0.172, "600 K": 0.172}}, "notes_on_the_results": {"caution": ["Some or all of this glass's cells have partly unmixed, into domains about as wide as a cell. So the values can depend on the cell's size, and needn't be a uniform glass's."]}, "run_times": ["r²SCAN+rVV10 relaxation, perturbation theory and Allen–Feldman sums in our DFT code (102 atoms): 2,798 s on 16 vCPUs (AMD EPYC)."]}